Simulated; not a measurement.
{"formula": "AgInO2", "space_group": "R-3m", "property": "relaxed structure and ground state", "method": {"name": "vdW-DF-cx", "program": "VASP 6.6.1", "in_general": "The crystal is relaxed with density functional theory in VASP, a plane-wave PAW code, using vdW-DF-cx, a nonlocal van der Waals functional, with spin. DFT starts from a learned potential's guess (PET-MAD or PET-OMat) where that lies near the starting structure, and from the starting structure too where the guess goes far. A few collinear magnetic orders are tried wherever a moment survives, and the relaxation keeps the starting symmetry unless such an order lowers it. All this is at 0 K, for perfectly ordered crystals, without zero-point energy, spin–orbit coupling or a Hubbard U. VASP gives the energies, forces and stresses, and our own optimiser moves the atoms and the cell, with the stress corrected for the finite cutoff."}, "structure": {"cell": {"a": 3.283, "c": 18.922}, "sites": [["Ag", "3a", 0, 0, 0], ["In", "3b", 0, 0, 0.5], ["O", "6c", 0, 0, 0.1095]], "relaxed_in": "vdW-DF-cx", "starting_structure": "a measured one from the Crystallography Open Database", "before_relaxation": {"space_group": "R-3m", "cell": {"a": 3.277, "c": 18.878}, "sites": [["Ag", "3a", 0, 0, 0], ["In", "3b", 0, 0, 0.5], ["O", "6c", 0, 0, 0.11]]}}, "values": {"volume_Å3_per_atom": 14.72, "density_g_per_cm3": 7.18, "formation_energy_eV_per_atom": -1.104, "band_gap_eV": 0.3, "least_direct_gap_eV": 1.03, "magnetic_order": "none"}, "measured": ["Measured at an unlisted temperature: a = 3.277 Å and c = 18.878 Å (Köhler and Jansen, Journal of Solid State Chemistry, 1987; COD 1509397). The relaxed volume is 0.6% larger. In the measured cell, the relaxed fractional coordinates put every atom within 0.01 Å of its measured place."], "notes_on_the_results": {"notes": ["Relaxed AgInO₂: space group R-3m, 4 atoms in the primitive cell, 14.72 Å³ per atom, 7.18 g/cm³", "Neighbours: Ag has 2 O at 2.07 Å (180° apart). In has 6 O at 2.18 Å [InO₆ octahedron, angles 82 to 98°]. O has 1 Ag at 2.07 Å and 3 In at 2.18 Å. The shortest Ag–Ag distance is 3.28 Å, In–In 3.28 Å and Ag–In 3.68 Å.", "Formation energy: −1.104 eV per atom, from fcc Ag (space group Fm-3m), tetragonal In (space group I4/mmm) and O₂ molecules.", "Magnetism: no moments. No lower state came from starting with parallel or opposed spins.", "Band gap (vdW-DF-cx): 0.30 eV, indirect, from the zone-boundary point k = (0, 0.5, 1) to Γ. The least direct gap is 1.03 eV, at Γ. Here k is in the reciprocal axes of the conventional cell."]}, "run_times": {"this_calculation": ["VASP, vdW-DF-cx single point, 6 runs: from 15 s (4 atoms, 200 k-points, light settings) to 79 s (8 atoms, 100 k-points, spin-polarised, light settings) on 16 vCPUs, summing to 3.4 min.", "The learned potential PET-OMat, finite-difference Hessian to precondition DFT's relaxation (4 atoms): 7 s on 4 vCPUs (AMD EPYC).", "VASP, vdW-DF-cx relaxation (4 atoms, 196 k-points, 3 steps): 78 s on 16 vCPUs (AMD EPYC).", "VASP, vdW-DF-cx single point with band energies (4 atoms, 400 k-points, bands at 246 k-points): 50 s on 16 vCPUs (AMD EPYC).", "Together these used 89 vCPU-minutes."]}}